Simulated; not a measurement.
{"material": "amorphous As₃₂Ge₂₂Se₃₀Te₁₆", "family": "infrared chalcogenide glasses", "design": {"base": "As", "second": "Te", "second_percent": 16, "third": "Se", "third_percent": 30, "fourth": "Ge", "fourth_percent": 22}, "nominal_atomic_percent": {"As": 32.0, "Ge": 22.0, "Se": 30.0, "Te": 16.0}, "method": "One cell of this glass, which learned potentials quenched from the melt and DFT then relaxed. One cell's values scatter about the glass's. The melts were cooled under a load, which was chosen to bring six trial glasses near their measured densities. So fast a quench leaves more disorder than a real glass has, and the composition may really crystallise or unmix. VASP then calculated the cells in r²SCAN+rVV10 at one k-point, without spin. A cell counts as relaxed if no force is over 0.15 eV/Å. A learned potential proposes how the ions follow a strain or a field, and directions in which it slides are pinned. That can leave one cell's modulus a fifth too high. The moduli are Voigt's averages, an upper bound. Neighbours are counted within 0.4 Å of the sum of their covalent radii but not across four-membered rings, and their means are over the atoms. The mean bond length averages each kind of bond's median. The formation energy is from the elements' crystals and molecules, whose runs had their own cutoff and k-meshes, with no correction. The electrons' responses are plain r²SCAN's. The spectrum is of independent electrons on a finer mesh, with the empty bands raised by HSE06's shift. Tauc's line is fitted where α is 100,000 to 400,000 per cm. The index is at 1550 nm, from that spectrum alone. The index leaves out the defects' absorption, below the Tauc gap or under 0.25 eV in r²SCAN. A nearly gapless cell's index can be a fifth from the others'.", "check_against_measurements": {"summary": "Against measurements on chalcogenide films and glasses, this method's mean error, and its root-mean-square error in a change, were: density 3% low and 4% (32 cases, and 1 with no value); Young's modulus 14% low and 20% (32 cases); index 7% high and 11% (18 cases); dielectric constant κ 4% high and 24% (8 cases, and 2 with no value); Tauc gap 22% low and 29% (27 cases). Over amorphous materials of all sorts, they were 1% high and 2% for 50 bond lengths, and 1% high and 13% for 53 coordination numbers. Between like materials the Tauc gap did no better than predicting no change. There were too few cases to judge dielectric constant κ. No formation energy or thermal conductivity was compared.", "properties": {"density": {"bar": "met", "least_change_taken_as_resolved": "10%"}, "Young's modulus": {"bar": "missed, with an error in a change of 20%, against a bar of 13% and 44% for predicting no change", "least_change_taken_as_resolved": "22%"}, "refractive index": {"bar": "missed, with an error in a change of 11%, against a bar of 3.5% and 22% for predicting no change", "least_change_taken_as_resolved": "13%"}, "mean bond length": {"bar": "missed, with an error in a change of 2.7% among films, against a bar of 2% and 22% for predicting no change", "least_change_taken_as_resolved": "4%"}, "mean coordination number": {"bar": "missed, with an error in a change of 13% (15% among films), against a bar of 10% and 69% for predicting no change", "least_change_taken_as_resolved": "17%"}}, "failed": {"Tauc gap, between like materials": "an error in a change of 29%, against a bar of 9% and 24% for predicting no change"}}, "atoms_in_the_cell": {"As": 32, "Ge": 22, "Se": 30, "Te": 16}, "density_g_per_cm3": 4.699, "youngs_modulus_gpa": 19.7, "mean_coordination": 2.76, "mean_bond_length_angstrom": 2.483, "formation_energy_ev_per_atom": -0.041, "static_dielectric_constant": 11.25, "refractive_index": 3.103, "tauc_gap_ev": 1.134, "bulk_modulus_gpa": 14.637, "shear_modulus_gpa": 7.722, "electronic_dielectric_constant": 8.764, "hse06_gap_between_levels_at_gamma_ev": 1.299, "failures": [], "structure_from_the_learned_potential": {"cubic_cell_side_angstrom": 14.379, "positions_angstrom": {"As": [[11.407, 0.23, 12.203], [13.82, 0.358, 9.211], [3.671, 12.394, 5.412], [12.739, 0.892, 5.556], [7.729, 4.985, 3.998], [9.899, 14.364, 7.316], [2.916, 8.113, 6.505], [9.004, 6.656, 10.875], [1.973, 13.837, 1.125], [2.479, 5.696, 9.298], [9.612, 1.034, 10.663], [14.327, 9.735, 1.825], [9.176, 4.091, 7.589], [8.863, 13.409, 9.388], [8.632, 1.621, 0.228], [5.775, 3.601, 9.444], [1.88, 9.641, 3.409], [0.883, 2.904, 1.586], [1.418, 11.522, 4.896], [11.422, 12.403, 6.993], [8.497, 6.718, 13.301], [1.265, 8.675, 14.329], [13.602, 13.518, 7.049], [7.667, 2.317, 8.532], [11.333, 6.95, 11.665], [4.421, 10.751, 7.146], [8.286, 12.372, 2.155], [8.766, 3.166, 5.274], [7.715, 10.487, 12.26], [12.751, 13.116, 10.77], [0.701, 7.355, 9.91], [10.054, 8.084, 5.252]], "Ge": [[8.818, 9.066, 10.513], [1.075, 13.429, 3.383], [10.976, 12.139, 9.389], [13.175, 4.023, 10.401], [9.908, 5.78, 3.195], [11.858, 2.713, 2.408], [0.323, 8.183, 4.628], [7.104, 14.107, 0.754], [7.927, 6.844, 5.596], [5.037, 2.581, 1.123], [8.385, 13.466, 5.6], [7.77, 1.318, 12.301], [6.744, 2.214, 6.285], [3.431, 1.487, 7.243], [0.477, 2.121, 5.332], [2.271, 4.117, 12.577], [6.228, 10.369, 5.504], [6.014, 10.487, 10.444], [1.344, 4.962, 0.27], [1.059, 8.861, 7.991], [2.961, 11.615, 10.108], [1.347, 11.917, 13.136]], "Se": [[7.718, 5.993, 7.797], [2.241, 0.925, 4.291], [3.863, 9.729, 11.225], [0.887, 2.993, 10.959], [8.466, 11.064, 5.803], [0.375, 9.889, 12.417], [9.247, 14.142, 3.465], [3.997, 4.055, 2.706], [7.279, 3.454, 0.91], [9.809, 12.956, 12.896], [14.268, 13.286, 14.368], [1.161, 11.169, 8.654], [5.334, 0.484, 2.212], [10.974, 9.767, 9.782], [10.476, 8.029, 13.691], [13.349, 7.716, 2.765], [6.19, 14.294, 5.822], [2.134, 13.37, 11.434], [6.028, 8.084, 4.877], [9.602, 8.14, 2.888], [1.362, 2.948, 7.322], [1.584, 6.355, 5.528], [7.1, 9.155, 8.821], [4.244, 1.798, 9.644], [13.293, 2.357, 0.376], [5.106, 11.429, 3.697], [11.284, 5.986, 5.178], [4.16, 6.977, 8.155], [10.935, 4.794, 1.359], [4.703, 3.324, 6.097]], "Te": [[11.512, 4.392, 12.376], [3.22, 11.569, 0.519], [3.51, 6.083, 1.213], [3.572, 2.009, 13.38], [12.905, 13.847, 3.361], [6.753, 3.685, 11.873], [12.121, 2.297, 8.723], [13.145, 6.043, 8.755], [13.991, 6.696, 13.823], [10.386, 11.744, 0.7], [14.081, 4.086, 3.677], [13.26, 9.121, 6.606], [5.171, 12.612, 8.912], [6.029, 13.758, 12.74], [6.556, 8.493, 13.453], [3.716, 6.024, 11.584]]}}, "structure_relaxed_by_dft": {"cubic_cell_side_angstrom": 14.375, "positions_angstrom": {"As": [[11.388, 0.239, 12.173], [13.904, 0.305, 9.225], [3.672, 12.433, 5.387], [12.741, 0.877, 5.581], [7.728, 4.976, 3.965], [9.948, 14.374, 7.285], [2.916, 8.15, 6.538], [9.01, 6.614, 10.873], [1.966, 13.86, 1.126], [2.481, 5.671, 9.271], [9.583, 1.059, 10.606], [14.375, 9.756, 1.817], [9.177, 4.104, 7.59], [8.892, 13.402, 9.343], [8.591, 1.597, 0.203], [5.734, 3.621, 9.428], [1.925, 9.626, 3.409], [0.89, 2.923, 1.626], [1.421, 11.519, 4.889], [11.457, 12.391, 6.97], [8.454, 6.741, 13.292], [1.287, 8.692, 14.308], [13.655, 13.485, 7.036], [7.654, 2.323, 8.544], [11.345, 6.926, 11.663], [4.429, 10.753, 7.08], [8.242, 12.398, 2.172], [8.788, 3.195, 5.265], [7.735, 10.518, 12.169], [12.77, 13.1, 10.799], [0.753, 7.327, 9.972], [10.007, 8.109, 5.247]], "Ge": [[8.822, 9.034, 10.463], [1.046, 13.42, 3.372], [11.014, 12.122, 9.374], [13.242, 4.023, 10.43], [9.907, 5.809, 3.156], [11.826, 2.739, 2.427], [0.352, 8.15, 4.616], [7.057, 14.108, 0.764], [7.901, 6.83, 5.565], [4.983, 2.577, 1.2], [8.39, 13.474, 5.615], [7.714, 1.287, 12.26], [6.754, 2.217, 6.287], [3.419, 1.395, 7.298], [0.467, 2.126, 5.334], [2.24, 4.127, 12.634], [6.257, 10.39, 5.46], [6.006, 10.483, 10.386], [1.301, 5.01, 0.308], [1.081, 8.862, 8.063], [2.975, 11.635, 10.101], [1.306, 11.936, 13.103]], "Se": [[7.675, 5.984, 7.773], [2.227, 0.942, 4.273], [3.87, 9.738, 11.21], [0.954, 2.972, 10.964], [8.498, 11.072, 5.822], [0.337, 9.892, 12.419], [9.226, 14.169, 3.474], [3.995, 4.139, 2.765], [7.224, 3.417, 0.917], [9.886, 12.84, 12.824], [14.271, 13.417, 14.266], [1.152, 11.195, 8.671], [5.293, 0.441, 2.243], [10.967, 9.736, 9.679], [10.475, 8.011, 13.684], [13.345, 7.747, 2.763], [6.197, 14.284, 5.836], [2.21, 13.398, 11.444], [6.031, 8.116, 4.83], [9.61, 8.181, 2.86], [1.342, 2.858, 7.366], [1.624, 6.343, 5.55], [7.05, 9.075, 8.801], [4.224, 1.793, 9.68], [13.312, 2.264, 0.433], [5.131, 11.483, 3.669], [11.285, 6.045, 5.139], [4.174, 7.02, 8.171], [10.972, 4.826, 1.344], [4.666, 3.252, 6.111]], "Te": [[11.579, 4.367, 12.388], [3.131, 11.528, 0.538], [3.53, 6.107, 1.168], [3.45, 1.983, 13.519], [12.854, 13.839, 3.385], [6.64, 3.65, 11.895], [12.185, 2.234, 8.815], [13.158, 6.056, 8.78], [13.978, 6.745, 13.796], [10.342, 11.743, 0.699], [14.049, 4.106, 3.717], [13.299, 9.088, 6.619], [5.165, 12.609, 8.884], [5.997, 13.688, 12.777], [6.533, 8.539, 13.376], [3.748, 5.973, 11.568]]}}, "run_times": ["melt and quench on a learned NEP in LAMMPS, and an anneal on PET-MAD-S 1.6, 6 runs (100 atoms): 700 to 2,111 s each on 4 vCPUs (AMD EPYC, Intel Xeon).", "r²SCAN+rVV10 relaxation in VASP, 6 runs (100 atoms): 373 to 1,325 s each on 16 vCPUs (AMD EPYC, Intel Xeon).", "r²SCAN response to a field in VASP, 4 runs (100 atoms): 2,409 to 3,172 s each on 16 vCPUs (AMD EPYC).", "r²SCAN+rVV10 force constants in VASP, 4 runs (100 atoms): 401 to 738 s each on 16 vCPUs (AMD EPYC, Intel Xeon).", "r²SCAN+rVV10 elastic constants in VASP, 5 runs (100 atoms): 657 to 1,302 s each on 16 vCPUs (AMD EPYC, Intel Xeon).", "HSE06 levels in VASP, 4 runs (100 atoms): 167 to 545 s each on 16 vCPUs (AMD EPYC, Intel Xeon).", "r²SCAN optical spectrum in VASP, 4 runs (100 atoms): 524 to 1,512 s each on 16 vCPUs (AMD EPYC).", "r²SCAN+rVV10 elastic constants in VASP, with no result: 1,259 s on 16 vCPUs (AMD EPYC)."]}